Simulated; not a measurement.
{"formula": "InTaOI4", "space_group": "C2", "property": "Bader charges", "method": {"name": "r²SCAN+rVV10, with Bader's analysis of the density", "program": "our DFT code", "known_error": "In our tests on over 100 crystals, our DFT code's and VASP's mean charges of an element differed by 0.01 e in the median, and by about 0.3 e at most, in perchlorates, where our DFT code's match a calculation with all the electrons."}, "notes": ["A Bader charge is not an oxidation state: in a salt it's usually smaller, and in an alloy it also counts how the atoms share the space.", "Our own script averages the atoms' charges, and gives any maximum of the density on a bond between two like atoms of a non-metal or metalloid to those atoms.", "The values leave out spin–orbit coupling."], "caution": "The crystal's structure or ground state is in some doubt; see the notes after the results.", "structure": {"cell": {"a": 14.448, "b": 3.902, "c": 8.164, "beta": 106.78}, "sites": [["In", "2a", 0, 0, 0], ["Ta", "2b", 0, 0.5152, 0.5], ["O", "2b", 0, -0.0025, 0.5], ["I", "4c", 0.14, 0.4936, 0.3292], ["I", "4c", 0.143, 0.4938, 0.8118]], "relaxed_in": "r²SCAN+rVV10", "starting_structure": "a calculated one from the Alexandria database"}, "values": {"mean_charges_e": {"In": 0.69, "Ta": 2.33, "O": -1.19, "I": -0.46}, "mean_basin_volumes_Å3": {"In": 27.5, "Ta": 12.5, "O": 14.6, "I": 41.4}}, "ground_state": {"method": "r²SCAN+rVV10", "program": "our DFT code", "energy_above_hull_meV_per_atom": 44, "magnetic_order": "none"}, "notes_on_the_results": {"notes": ["The remaining notes are on the crystal's structure and ground state.", "In r²SCAN+rVV10, a gap as narrow as this crystal's is often half the real one, or less."]}, "run_times": {"this_property": ["Our DFT code, r²SCAN+rVV10 single point with Bader charges (7 atoms, 200 k-points): 57 s on 4 vCPUs (Intel Xeon)."]}}